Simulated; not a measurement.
{"formula": "FrMn2F6", "space_group": "Imma", "property": "band gap", "method": {"name": "HSE06, without phonons or spin–orbit coupling, but for the values that name the coupling", "program": "dft", "known_error": "In our tests on 44 magnetic insulators of 3d metals, HSE06 missed the measured gap, mostly an edge of absorption, by 0.7 eV on average, and was usually too wide."}, "notes": ["HSE06 can hold up moments and open a false gap in a compound that is really a metal, as many with one d electron or a mixed valence are.", "That is with the moments along c, and is only an estimate, since a magnet's band edges may be other states in the two methods.", "Coordinates of k are in the reciprocal axes of the conventional cell.", "The remaining notes are on the crystal's structure and ground state.", "Nearly all the compounds of Fr from which the hull is built are copies of like elements' compounds, so a missing competing phase is likelier than usual.", "r²SCAN+U can choose the wrong magnetic order, or give one to a crystal that really has none.", "With a U, an order of the d orbitals can distort a crystal far more than it really does."], "structure": {"cell": {"a": 7.437, "b": 7.733, "c": 10.482}, "sites": [["Fr", "4e", 0, 0.25, 0.6268], ["Mn", "4a", 0, 0, 0], ["Mn", "4c", 0.25, 0.25, 0.25], ["F", "4e", 0, 0.25, 0.326], ["F", "4e", 0, 0.25, 0.9255], ["F", "16j", 0.1823, 0.0565, 0.1208]], "relaxed_in": "r²SCAN+U (U = 1.7 eV on Mn)", "starting_structure": "a guess, made by putting other elements into another crystal's structure, with its cell estimated from like compounds, by learned potentials and a fit to DFT's volumes"}, "values": {"band_gap_eV": 1.07, "gap_type": "direct", "valence_top_at": "zone-boundary point k = (0, 0, 1)", "conduction_bottom_at": "zone-boundary point k = (0, 0, 1)", "least_direct_gap_eV": 1.07, "band_gap_with_spin_orbit_eV": 1.07, "sizes_of_the_largest_moments_within_atomic_spheres_μB": {"Mn": 4.13, "F": 0.1}}, "ground_state": {"method": "r²SCAN+U", "program": "dft", "energy_above_hull_meV_per_atom": 0, "band_gap_eV": 0.21, "band_gap_with_spin_orbit_eV": 0.21, "magnetic_order": "ferromagnetic"}, "notes_on_the_results": {"notes": ["Both edges belong to the majority spin.", "Spin–orbit coupling doesn't change the gap in r²SCAN+U on this structure, and so is taken not to change HSE06's.", "The coupling changes the ground state's gap by at most a third, and on average narrows its direct gaps by under a third of the least one, so the bands are taken not to be inverted by it.", "The remaining notes are on the crystal's structure and ground state.", "The search for its ground state included starts in which octahedra of Mn had been given a Jahn–Teller distortion, and the lowest state came from those. Other distortions weren't searched for, so the crystal may be unstable against one.", "Its competing phases had fewer starts in their searches, so one with Mn may have a lower state too, which would raise the energy above the hull."]}, "run_times": {"this_property": ["HSE06 single point with band energies, 3 runs (18 atoms, 3×3×3 k-mesh, spin-polarised): from 7.5 min (bands at 8 k-points) to 9.8 min (bands at 7 k-points) on 32 vCPUs (Intel Xeon), summing to 27 min.", "PBEsol+U single point (18 atoms, 12 k-points, spin-polarised): 31 s on 4 vCPUs (Intel Xeon).", "PBEsol+U single point (18 atoms, 12 k-points, spin-polarised): 11 s on 16 vCPUs (Intel Xeon).", "PBEsol+U search for the lowest filling of the orbitals (18 atoms, 12 k-points, spin-polarised, light settings): 33 s on 4 vCPUs (Intel Xeon).", "Together these used 14 vCPU-hours."]}}